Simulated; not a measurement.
{"formula": "Pb5Zr3Ti2O15", "space_group": "Cmm2", "property": "Bader charges", "method": {"name": "r²SCAN, with Bader's analysis of the density", "program": "our DFT code", "known_error": "In our tests on over 100 crystals, our DFT code's and VASP's mean charges of an element differed by 0.01 e in the median, and by about 0.3 e at most, in perchlorates, where our DFT code's match a calculation with all the electrons."}, "notes": ["Sites are numbered by element in the order of the structure's list, and are given only where an element's atoms differ by 0.05 e or more.", "A Bader charge is not an oxidation state: in a salt it's usually smaller, and in an alloy it also counts how the atoms share the space.", "Our own script averages the atoms' charges, and gives any maximum of the density on a bond between two like atoms of a non-metal or metalloid to those atoms.", "The values leave out spin–orbit coupling.", "The remaining notes are on the crystal's structure and ground state.", "The gap in r²SCAN is typically 20 to 30% too narrow, by our tests."], "structure": {"cell": {"a": 5.692, "b": 28.484, "c": 4.302}, "sites": [["Pb", "2a", 0, 0, 0], ["Pb", "4e", 0, 0.2032, 0.0131], ["Pb", "4e", 0, 0.3966, 0.0047], ["Zr", "2b", 0, 0.5, 0.5668], ["Zr", "4e", 0, 0.1037, 0.5698], ["Ti", "4e", 0, 0.2977, 0.5634], ["O", "2b", 0, 0.5, 0.1096], ["O", "4c", 0.25, 0.25, 0.6586], ["O", "4e", 0, 0.1043, 0.1116], ["O", "4e", 0, 0.2967, 0.1571], ["O", "8f", 0.2369, 0.3457, 0.6532], ["O", "8f", 0.2477, 0.0516, 0.6505]], "relaxed_in": "r²SCAN", "starting_structure": "a calculated one from the Alexandria database"}, "values": {"mean_charges_e": {"Pb": 1.4, "Zr": 2.64, "Ti": 2.3, "O": -1.3}, "charges_of_unlike_sites_e": {"O1": -1.34, "O2": -1.28, "O3": -1.34, "O4": -1.18, "O5": -1.31, "O6": -1.34}, "mean_basin_volumes_Å3": {"Pb": 20.7, "Zr": 10.1, "Ti": 7.3, "O": 13.4}}, "ground_state": {"method": "r²SCAN", "program": "our DFT code", "energy_above_hull_meV_per_atom": 31, "magnetic_order": "none"}, "run_times": {"this_property": ["Our DFT code, r²SCAN single point with Bader charges (25 atoms, 112 k-points): 18 s on 16 vCPUs (AMD EPYC)."]}}